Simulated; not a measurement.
{"formula": "LiBaF3", "space_group": "Pm-3m", "property": "an insulator's onset of absorption, refractive index and limiting solar efficiency", "method": {"name": "an absorption spectrum, starting from the crystal as relaxed in r²SCAN", "program": "dft", "settings": {"gap": "G0W0", "wavelength": 589, "thickness": 500}, "run_in": "r²SCAN", "by_quantity": ["optical gap: r²SCAN with independent particles and G₀W₀'s gap, where absorption reaches 1 per μm", "band gap: G₀W₀ from r²SCAN", "birefringence: r²SCAN with independent particles and G₀W₀'s gap, at 589 nm; in size", "birefringence: r²SCAN with independent particles and G₀W₀'s gap, at long wavelengths; in size", "electronic permittivity: r²SCAN with independent particles and G₀W₀'s gap", "refractive index: r²SCAN with independent particles and G₀W₀'s gap, at 589 nm", "refractive index: r²SCAN with independent particles and G₀W₀'s gap, at long wavelengths"], "in_general": "Direct transitions are summed as independent particles, usually on r²SCAN's bands, and all are moved by one shift, to the chosen method's least direct gap. Excitons, local fields, phonons and spin–orbit coupling are left out. Abbe numbers are typically a quarter too high, and absorption near the edge is often only half the measured. The DFT code gives the shifted dielectric function and the gap's transitions, from few k-points, since it interpolates by k·p theory. Our own scripts work out the absorption, indices, Kane energy and a film's limiting efficiency under NREL's ASTM G173 spectrum.", "caveats": ["A shift to G₀W₀'s gap, with no excitons to draw the absorption back down, tends to make the index and its dispersion too low, most where the gap is wide."]}, "notes": ["A shift to G₀W₀'s gap, with no excitons to draw the absorption back down, tends to make the index and its dispersion too low, most where the gap is wide. Our tests of the index and the Abbe number were with HSE06's gap."], "values": {"photon_energy_at_which_absorption_reaches_1_per_μm_in_eV": "11.71 (0.85 eV above the gap)", "height_of_the_onset_of_absorption_above_the_band_gap_in_eV": 0.85, "Kane_energy_of_the_transition_across_the_least_direct_gap_in_eV": 0.0, "spread_of_the_onset_of_absorption_between_polarisations_in_eV": 0, "absorption_coefficient_at_589_nm_in_per_μm": 0, "limiting_solar_efficiency_of_a_film_500_nm_thick_in_%": 0, "refractive_index_at_589_nm": 1.51, "refractive_index_at_589_nm_if_that_lies_below_the_direct_gap": 1.51, "long-wave_refractive_index_by_independent_particles": 1.51, "electronic_permittivity_by_independent_particles": 2.27, "birefringence_at_589_nm": 0, "birefringence_at_589_nm_if_that_lies_below_the_direct_gap": 0, "long-wave_birefringence_by_independent_particles": 0, "Abbe_number": 132.2, "band_gap_by_G₀W₀_to_which_the_spectrum_is_moved_in_eV": 10.87}, "structure": {"cell": {"a": 3.982}, "sites": [["Li", "1a", 0, 0, 0], ["Ba", "1b", 0.5, 0.5, 0.5], ["F", "3d", 0.5, 0, 0]], "relaxed_in": "r²SCAN", "starting_structure": "a calculated one from the Materials Project"}, "notes_on_the_results": {"notes": ["Optical spectrum by independent particles, in the DFT code with r²SCAN, without excitons, local fields, phonons or spin–orbit coupling. Every transition is moved up by 3.47 eV, which makes the least direct gap the same as in G₀W₀ from r²SCAN, 10.87 eV. That is also its band gap.", "The transition across r²SCAN's least direct gap, at Γ, is forbidden or nearly so: its Kane energy 2|p|²/m is under 0.01 eV. The first one at that point whose mean Kane energy is 1 eV or more lies 0.86 eV higher.", "Averaged over polarisations, absorption reaches 1 per μm (10⁴ cm⁻¹) at 11.71 eV, which is 0.85 eV above the band gap of 10.87 eV, and 10 per μm at 11.97 eV. At 589 nm (2.10 eV) there is none. Direct absorption that is under 1 per μm, but can still matter in a thick piece, begins at the least direct gap of 10.87 eV.", "Up to 18 eV, the mean ε₂ has peaks of 4.7 at 13.9 eV and 3.9 at 15.4 eV.", "With the ions held, the mean permittivity is 2.27 in the static limit, for a long-wave index of 1.51. At 589 nm the refractive index is 1.51. The index rises by 0.0039 from 656 to 486 nm, for an Abbe number of 132.2.", "So wide a gap takes little sunlight: a film 500 nm thick would have a limiting efficiency of 0.0%."]}, "run_times": {"this_calculation": ["G₀W₀@r²SCAN quasiparticle energies with their ground state, 5 runs (5 atoms): from 4 s (32 k-points, 160 bands, 100 eV screening cutoff) to 18 s (2×2×2 k-mesh, 1,164 bands, 400 eV screening cutoff) on 4 vCPUs (AMD EPYC), summing to 41 s.", "G₀W₀@r²SCAN quasiparticle energies with their ground state (5 atoms, 2×2×2 k-mesh, 2,124 bands, 600 eV screening cutoff): 24 s on 16 vCPUs (AMD EPYC).", "r²SCAN single point with band energies (5 atoms, 128 k-points, bands at 8 k-points): 2 s on 4 vCPUs (AMD EPYC).", "r²SCAN single point with independent-particle optics, 2 runs (5 atoms, 256 k-points): 2 s (1 k-point for the optics, 17 empty bands) and 10 s (22 empty bands) on 4 vCPUs (AMD EPYC).", "Together these used 10 vCPU-minutes."]}}